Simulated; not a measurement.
{"formula": "Ca2ZnAs2", "space_group": "Cmc2_1", "property": "spontaneous polarisation and its reversal", "method": {"name": "r²SCAN, by the Berry phase along a path from a relaxed non-polar structure, at 0 K", "program": "Our DFT code, with our own scripts for that structure, the path, the branch and the barrier", "known_error": "In our tests on 22 ferroelectric phases, the polarisation at 0 K was typically 28% from the one measured at finite temperature and usually too high, by half or more in all five with barriers under 5 meV per atom. At worst it was 6.6 times the measured one in SrBi₂Ta₂O₉ and 3.5 times in Sn₂P₂S₆, or 1.9 and 2.3 times other published values, which we took up only after seeing those misses. No measurement tests the barrier or the field."}, "notes": ["The polarisation is the change from the reference, a non-polar structure halfway to the reversed crystal, on the one branch that the Berry phase follows over 7 points of a path from there to the crystal, which are interpolated and not relaxed. It is the charge that this route carries, and one that moves other atoms, or turns whole molecules, can give another size or the opposite sign.", "The reference was relaxed with its symmetry held, and is given with its own axes, origin and order of sites.", "The shifts of the crystal's sites run from the reference to the crystal, and are measured from the mean of the As atoms.", "The reference is the top of the path. Another route could be easier.", "The ideal field comes from the path's steepest slope of the energy against the polarisation, with the whole crystal turning over at once. Real crystals switch at far lower fields, by moving the walls between domains, if they don't break down first.", "Of five far references that were found, DFT was given only the two that a learned potential, PET-OMat, chose after relaxing each itself. No value here is the potential's.", "The remaining notes are on the crystal's structure and ground state.", "The gap in r²SCAN is typically 20 to 30% too narrow, by our tests."], "caution": "Some of these results are doubtful; see the notes after them.", "values": {"spontaneous_polarisation_μC_per_cm2": 12.9, "switching_barrier_upper_bound_meV_per_atom": 63.3, "polar_well_depth_upper_bound_meV_per_atom": 63.3, "ideal_switching_field_upper_bound_MV_per_cm": 51.1, "its_components_along_the_axes_μC_per_cm2": {"c": -12.9}, "quanta_between_branches_μC_per_cm2": {"c": 48.2}, "shifts_along_the_polarisation_Å": {"Ca1": 0.12, "Ca2": -0.47, "Zn": 0.8, "As1": 0.17, "As2": -0.17}, "reference_band_gap_eV": 0.59, "reference_energy_above_the_crystal_meV_per_atom": 63.3, "reference_structure": {"space_group": "Cmcm", "cell": {"a": 4.236, "b": 15.941, "c": 7.089}, "sites": [["Ca", "4a", 0, 0, 0], ["Ca", "4c", 0, 0.1992, 0.25], ["Zn", "4c", 0, 0.4075, 0.25], ["As", "4c", 0, 0.5652, 0.25], ["As", "4c", 0, 0.8307, 0.25]]}}, "structure": {"cell": {"a": 4.188, "b": 15.888, "c": 7.13}, "sites": [["Ca", "4a", 0, 0.0303, 0], ["Ca", "4a", 0, 0.2037, 0.3334], ["Zn", "4a", 0, 0.4063, 0.1542], ["As", "4a", 0, 0.1706, 0.7426], ["As", "4a", 0, 0.4361, 0.7914]], "relaxed_in": "r²SCAN", "starting_structure": "a calculated one, made by putting other elements into a structure from the Materials Project or the Crystallography Open Database and relaxing it with the learned potential PET-OMat"}, "ground_state": {"method": "r²SCAN", "program": "our DFT code", "energy_above_hull_meV_per_atom": 0, "magnetic_order": "none"}, "notes_on_the_results": {"notes": ["The path has a gap at every point that was calculated.", "The search went on to far references, which take a large shear, or a shift of over 1.2 Å for some atom or 0.56 Å as a root mean square. Their paths' values are printed only for comparison, since a real crystal may well not switch by so long a route.", "A far one, in space group P2_1/c, lies 175 meV per atom above the crystal. Its unrelaxed path's barrier is 202 meV per atom, and it carries 12.9 μC/cm².", "A far one, in space group P-1, lies 280 meV per atom above the crystal. It gives no polarisation, since it has no gap, or one under 0.15 eV, in r²SCAN (whose gaps are usually too narrow).", "The remaining notes are on the crystal's structure and ground state.", "Only estimates put some other structures of this formula higher, so one may still be lower. They rest partly on a stored DFT result in ABINIT's r²SCAN, shifted by a fit to the scale of our DFT code's r²SCAN, and partly on a structure that a learned potential relaxed, and DFT didn't."]}, "run_times": {"this_property": ["Our DFT code, r²SCAN relaxation, 4 runs (10 atoms): from 10 s (40 k-points, 2 steps) to 21 s (48 k-points, 6 steps) on 4 vCPUs (AMD EPYC), summing to 61 s.", "Our DFT code, r²SCAN relaxation, 2 runs (10 atoms): 17 s (160 k-points, 4 steps) and 20 s (48 k-points, 12 steps) on 16 vCPUs (AMD EPYC).", "Our DFT code, r²SCAN single point, 2 runs (10 atoms): 11 s (162 k-points) and 24 s (144 k-points) on 4 vCPUs (AMD EPYC).", "Our DFT code, r²SCAN single point (10 atoms, 385 k-points): 23 s on 16 vCPUs (AMD EPYC).", "Our DFT code, r²SCAN single point with band energies, 2 runs (10 atoms, bands at 99 k-points): 11 s (40 k-points) and 13 s (120 k-points) on 16 vCPUs (AMD EPYC).", "Our DFT code, r²SCAN single point with band energies, 5 runs (10 atoms): from 13 s (40 k-points, bands at 17 k-points) to 35 s (40 k-points, bands at 20 k-points) on 4 vCPUs (AMD EPYC), summing to 97 s.", "Our DFT code, r²SCAN single point with Berry-phase polarisation, 17 runs (10 atoms, 196 k-points): 77 s to 4.1 min each on 4 vCPUs (AMD EPYC), summing to 32 min.", "The learned potential PET-OMat, screening of polarisation-switching paths (10 atoms, 5 paths): 24 s on 4 vCPUs (Intel Xeon).", "Together these used 2.8 vCPU-hours."]}}